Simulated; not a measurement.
{"formula": "BaPd2GaSn", "space_group": "P4/nmm", "property": "electric field gradients and quadrupole couplings", "method": {"name": "r²SCAN", "program": "our DFT code", "known_error": "In our tests on 74 crystals, 83 quadrupole couplings of various elements lay typically 10% from the measured ones, and within 25% four times in five, though small ones can be far off."}, "notes": ["The gradients are for atoms at rest. Vzz is the tensor's principal value of largest size. A coupling is the size of eQVzz/h, for the isotope's tabulated quadrupole moment Q (Stone, IAEA, INDC(NDS)-0833, 2021). A site's number counts its element's sites in the structure's order.", "Spin–orbit coupling is left out, which can move the gradients at and beside Sn. In our tests it moved some heavy elements' by next to nothing, and Bi's in Bi₂Se₃ by over half."], "caution": "Some of these results are doubtful; see the notes after them.", "structure": {"origin_choice": 2, "cell": {"a": 4.641, "c": 10.549}, "sites": [["Ba", "2c", 0.25, 0.25, 0.235], ["Pd", "2a", 0.75, 0.25, 0], ["Pd", "2c", 0.25, 0.25, 0.6421], ["Ga", "2c", 0.25, 0.25, 0.8905], ["Sn", "2b", 0.75, 0.25, 0.5]], "relaxed_in": "r²SCAN", "starting_structure": "a calculated one from the Open Quantum Materials Database"}, "values": {"sites": {"Ba": {"Vzz_1e21_V_per_m2": 1.43, "asymmetry": 0.0, "isotope": "137Ba", "quadrupole_coupling_size_MHz": 8.18, "highest_NQR_line_MHz": 4.09}, "Pd1": {"Vzz_1e21_V_per_m2": 9.22, "asymmetry": 0.0, "isotope": "105Pd", "quadrupole_coupling_size_MHz": 147, "highest_NQR_line_MHz": 44.2}, "Pd2": {"Vzz_1e21_V_per_m2": -3.29, "asymmetry": 0.0, "isotope": "105Pd", "quadrupole_coupling_size_MHz": 52.5, "highest_NQR_line_MHz": 15.7}, "Ga": {"Vzz_1e21_V_per_m2": -3.39, "asymmetry": 0.0, "Vzz_axis": "along c (towards a neighbouring Pd)", "isotope": "69Ga", "quadrupole_coupling_size_MHz": 14.0, "highest_NQR_line_MHz": 7.0}, "Sn": {"Vzz_1e21_V_per_m2": -13.3, "asymmetry": 0.0}}}, "ground_state": {"method": "r²SCAN", "program": "our DFT code", "energy_above_hull_meV_per_atom": 46, "magnetic_order": "none"}, "notes_on_the_results": {"notes": ["By Löwdin's projections, Ga's p orbital along the axis of Vzz holds 0.77 electrons, and the two across it 0.66 each on average. These counts move charge from anions to cations, so they compare only between sites with like neighbours, and to about 0.03 electron. In our tests an imbalance of under 0.2 electron followed the gradient poorly.", "The gradient at Pd1 and Pd2 is what is left of large parts that cancel. In our repeats of gradients over 0.3 × 10²¹ V/m² that passed our other checks, our DFT code's and VASP's sizes differed by over a quarter at 3 of 36 sites of Pd and 12 of 55 of Pt.", "At Ba, Pd1, Pd2 and Sn, a coarser mesh of k-points may change the gradient by up to a quarter, or by 0.04 × 10²¹ V/m² where it is small."]}, "run_times": {"this_property": ["Our DFT code, r²SCAN single point with electric field gradients (10 atoms, 1,690 k-points): 19 s on 16 vCPUs (AMD EPYC).", "Our DFT code, r²SCAN single point with electric field gradients (10 atoms, 784 k-points): 32 s on 4 vCPUs (AMD EPYC).", "Our DFT code, r²SCAN single point (10 atoms, 384 k-points): 28 s on 4 vCPUs (AMD EPYC).", "Together these used 9.1 vCPU-minutes."]}}